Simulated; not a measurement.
{"formula": "CaLaMgNbO6", "space_group": "Cm", "property": "surface energy and band edges", "of": {"face": "(0 0 1)", "terminations": ["half a plane of Mg, with 2 O at 0.92 Å and La at 1.08 Å beneath it as cut", "half a plane of Mg, with 2 O at 0.94 Å and Ca at 1.05 Å beneath it as cut"]}, "method": {"name": "r²SCAN on a slab", "program": "dft"}, "notes": ["The cut leaves half of one plane on each side, and a face that ends in a whole plane can have very different values.", "The cut breaks 11.1 Mg–O (2.05 to 2.12 Å), 7.4 Ca–O (2.45 Å) and 7.4 La–O (2.49 Å) bonds per nm², for the two new faces together.", "The slab's two sides differ, so its energy and stress are their means, and any pair of numbers is in the order of the terminations.", "The slab is bare and stoichiometric. A learned potential (PET-OMat) chose its cut.", "The remaining notes are on the crystal's structure and ground state.", "In a wide-gap oxide of Ti, V, Nb, Ta, Mo or W, the gap in r²SCAN is typically 0 to 15% below the measured edge of absorption, by our tests."], "caution": "Some of these results are doubtful; see the notes after them.", "structure": {"cell": {"a": 9.667, "b": 5.579, "c": 5.591, "beta": 125.25}, "sites": [["Ca", "2a", 0, 0, 0], ["La", "2a", 0.4983, 0, 0.4675], ["Mg", "2a", 0.7498, 0, 0.2305], ["Nb", "2a", 0.248, 0, 0.7293], ["O", "2a", 0.0082, 0, 0.5885], ["O", "2a", 0.4931, 0, 0.8812], ["O", "4b", 0.1979, 0.2443, 0.4315], ["O", "4b", 0.3032, 0.2488, 0.0255]], "relaxed_in": "r²SCAN", "starting_structure": "a calculated one from the Alexandria database", "slab": {"atoms": 100, "thickness_A": 22.8, "surface_cell": {"a": 5.58, "b": 9.66, "gamma": 90.0}}}, "values": {"mean_surface_energy_J_per_m2": null, "ionisation_energy_eV": null, "electron_affinity_eV": null}, "ground_state": {"method": "r²SCAN", "program": "dft", "energy_above_hull_meV_per_atom": 6, "magnetic_order": "none"}, "notes_on_the_results": {"notes": ["Those differ slightly, which adds to the error of any difference between the runs, and can by itself fail a check.", "As cut, the slab has an electric field inside, from a polar cut or from charge that passes between its sides, and it wasn't relaxed. Another termination of this face needn't have one. Such a field tilts a slab's levels, and makes its energy depend on its thickness. So its figures are unreliable, and none is given as a value."], "on_the_method": {"known_error": "None applies, since it gives no value."}}, "run_times": {"this_property": ["The learned potential PET-OMat, first guess at the structure, which DFT may not use (10 atoms): 13 s on 4 vCPUs (Intel Xeon).", "The learned potential PET-OMat, screening and relaxations of candidate slabs, 6 runs (at most 128 atoms): from 80 s (1 face) to 7.9 min (12 faces) on 16 vCPUs, summing to 17 min.", "r²SCAN single point, 18 runs: from 9 s (20 atoms, 72 k-points) to 6.5 min (100 atoms, 60 k-points, cell with vacuum) on 16 vCPUs, summing to 35 min.", "r²SCAN single point, 3 runs (10 atoms): from 13 s to 15 s (both of those: 108 k-points) on 4 vCPUs, summing to 42 s.", "r²SCAN single point, 2 runs (50 atoms, cell with vacuum): 78 s (16 k-points) and 7.5 min (100 k-points) on 16 vCPUs (AMD EPYC).", "r²SCAN single point with band energies, 2 runs (10 atoms, bands at 1 k-point): 6 s (48 k-points) and 9 s (60 k-points) on 4 vCPUs.", "HSE06 single point with band energies (10 atoms, 48 k-points, bands at 5 k-points): 20 s on 16 vCPUs (AMD EPYC).", "Together these used 16 vCPU-hours.", "These runs were for 8 cuts of its faces together."]}}